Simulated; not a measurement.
{"formula": "Ta", "space_group": "Im-3m", "property": "the elastic constants, and the bulk, shear and Young's moduli", "method": {"name": "small strains, starting from the crystal as relaxed in rev-vdW-DF2", "program": "VASP 6.6.1", "run_in": "rev-vdW-DF2", "as_run": ["VASP strained the relaxed crystal, in rev-vdW-DF2."], "in_general": "The cell is strained slightly along each independent direction, its atoms are relaxed, and the elastic constants are read from the stresses, in the ground state's own method and magnetic order. The moduli are Hill's means for a dense polycrystal at 0 K. They say how a perfect crystal gives at first, and nothing of when it yields or breaks. Our DFT code, VASP or ABINIT gives the forces and stresses, and our own scripts fit the constants to them. Outside our DFT code they also relax the atoms, and they correct VASP's stress for its cutoff."}, "notes": ["VASP strained the relaxed crystal, in rev-vdW-DF2."], "values": {"bulk_modulus_in_GPa": 203, "shear_modulus_in_GPa": 65, "Young's_modulus_in_GPa": 176}, "structure": {"cell": {"a": 3.297}, "sites": [["Ta", "2a", 0, 0, 0]], "relaxed_in": "rev-vdW-DF2", "starting_structure": "a measured one from the Crystallography Open Database"}, "notes_on_the_results": {"notes": ["Elastic constants in GPa (atoms relaxed under strains of about 2%): C₁₁ = 276, C₁₂ = 166, C₄₄ = 72.4.", "A polycrystal, by Hill's mean: bulk modulus 203 GPa, shear modulus 64.8 GPa, Young's modulus 176 GPa, Poisson's ratio 0.36."]}, "run_times": {"this_calculation": ["The learned potential PET-OMat, finite-difference Hessian to precondition DFT's relaxation, 2 runs (1 atom): 1 s each on 4 vCPUs (AMD EPYC).", "VASP, rev-vdW-DF2 relaxation in a fixed cell for the elastic constants, 2 runs (1 atom, 29×29×29 k-mesh, 1 step): 77 to 83 s each on 16 vCPUs (AMD EPYC).", "Together these used 43 vCPU-minutes."]}}